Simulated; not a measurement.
{"formula": "Cr2V4S9", "space_group": "C2/c", "property": "relaxed structure and formation energy", "method": {"name": "r²SCAN", "program": "dft", "known_error": "On magnetic metals in our tests, it missed measured formation enthalpies by 0.08 eV per atom and volumes by 2% on average. Its competing phases and elements may have used any of our builds. Put on one zero, their energies agreed within 0.13 meV per atom in nine of ten, but about one magnetic run in fifty ended in another state."}, "notes": ["A learned potential took the relaxation's first steps, and DFT finished it. No distortion of lower symmetry was looked for, except any that an order of spins or orbitals brings, so the crystal may be unstable against one.", "The hull is built from a list of measured and predicted phases of these elements, in the same method. Most of those were relaxed by a learned potential and then loosely by DFT, which in a few left the potential's cell as it was.", "In our tests the cohesive energies of 22 transition metals missed by 0.4 eV per atom on average, and a compound carries its elements' errors in proportion.", "The states at the Fermi level are averaged over about 0.1 eV.", "A label such as V1 counts that element's sites, in the structure's order.", "The formation energy is relative to antiferromagnetic bcc Cr, bcc V and orthorhombic S₈.", "Our list of phases has no other structure of this formula, so none was compared.", "Without a U, r²SCAN can turn an insulating sulfide or selenide with moments into a metal, as r²SCAN did GaV₄S₈ in our tests, though most such metals had no gap in HSE06 either.", "r²SCAN can give a metal moments that are too large, or that the real one lacks, and can choose the wrong order."], "values": {"formation_energy_eV_per_atom": -1.135, "energy_above_hull_meV_per_atom": 37, "cohesive_energy_eV_per_atom": 4.62, "band_gap_eV": 0.0, "states_at_fermi_level_per_eV_per_atom": 0.4, "unenhanced_sommerfeld_coefficient_mJ_per_K2_per_mol_of_atoms": 0.94, "density_g_per_cm3": 3.83, "volume_Å3_per_atom": 17.23, "magnetic_order": "ferromagnetic", "kind_of_order_is_decided_in_this_method": true, "net_moment_μB_per_formula_unit": 14.0, "dimensions_of_bonding": 3, "is_polar": false, "nearest_neighbours_Å": {"V–S": 2.36, "Cr–S": 2.37}, "neighbours": {"Cr": "6 S at 2.37 to 2.44 Å [CrS₆ octahedron, angles 84 to 99°]", "V1 and V2": "6 S at 2.36 to 2.48 Å and 1 V at 2.96 Å [VS₆ octahedron, angles 83 to 98°]", "S1 and S3": "2 V at 2.40 to 2.44 Å and 2 Cr at 2.43 to 2.44 Å", "S2 and S4": "1 Cr at 2.37 to 2.39 Å and 3 V at 2.42 to 2.48 Å", "S5": "3 V (1 at 2.36, 1 at 2.40 and 1 at 2.42 Å) and 1 Cr at 2.37 Å"}, "shortest_distances_of_other_pairs_Å": {"Cr–Cr": 3.08, "Cr–V": 3.44}, "lowest_mixture_of_other_formulas": [{"formula": "V5S8", "space_group": "C2/m", "share_of_atoms": 0.433, "formation_energy_eV_per_atom": -1.2, "structure_is_from": "the Materials Project"}, {"formula": "Cr2S3", "space_group": "R-3", "share_of_atoms": 0.333, "formation_energy_eV_per_atom": -1.044, "structure_is_from": "the Materials Project"}, {"formula": "V3S4", "space_group": "C2/m", "share_of_atoms": 0.233, "formation_energy_eV_per_atom": -1.304, "structure_is_from": "the Materials Project"}], "energy_above_that_mixture_meV_per_atom": 37}, "structure": {"cell": {"a": 10.576, "b": 5.986, "c": 16.33, "beta": 90.5}, "sites": [["Cr", "8f", 0.0018, 0.0043, 0.1558], ["V", "8f", 0.164, 0.5005, 0.1749], ["V", "8f", 0.1722, 0.4848, 0.9936], ["S", "4e", 0, 0.6876, 0.25], ["S", "8f", 0.0068, 0.3433, 0.0805], ["S", "8f", 0.1554, 0.1607, 0.2527], ["S", "8f", 0.1673, 0.1807, 0.5835], ["S", "8f", 0.1749, 0.1615, 0.9111]], "relaxed_in": "r²SCAN", "before_relaxation": {"source": "a calculated one from the Alexandria database", "space_group": "C2/c", "cell": {"a": 10.449, "b": 5.85, "c": 16.385, "beta": 90.76}, "sites": [["Cr", "8f", 0.0037, 0.0047, 0.1571], ["V", "8f", 0.1614, 0.4988, 0.1715], ["V", "8f", 0.1794, 0.4929, 0.997], ["S", "4e", 0, 0.6775, 0.25], ["S", "8f", 0.006, 0.3391, 0.0773], ["S", "8f", 0.158, 0.1616, 0.2533], ["S", "8f", 0.1698, 0.1733, 0.5853], ["S", "8f", 0.1726, 0.169, 0.9106]]}}, "notes_on_the_results": {"notes": ["Through its 6 S, Cr shares a face with 1 Cr, edges with 3 V, and corners with 9 V. Through its 6 S, V1 shares a face with 1 V, edges with 3 Cr, and corners with 3 Cr and 6 V (V–S–V 124 to 136°). Through its 6 S, V2 shares a face with 1 V, edges with 3 V, and corners with 6 Cr and 3 V (V–S–V 132 to 136°)."]}, "run_times": {"relaxation_and_ground_state": ["The learned potential PET-OMat, first guess at the structure, which DFT may not use (30 atoms): 11 s on 4 vCPUs (AMD EPYC).", "r²SCAN single point, 43 runs: from 9 s (30 atoms, 72 k-points, light settings) to 5.7 min (120 atoms, 48 k-points, spin-polarised) on 16 vCPUs (AMD EPYC), summing to 29 min.", "r²SCAN relaxation, 9 runs (spin-polarised): from 75 s (30 atoms, 192 k-points, 2 steps) to 7.3 min (60 atoms, 40 k-points, 10 steps) on 16 vCPUs (AMD EPYC), summing to 27 min.", "r²SCAN single point with band energies, 2 runs (30 atoms, 192 k-points, spin-polarised): 69 s (bands at 13 k-points) and 2.4 min (bands at 112 k-points) on 16 vCPUs (AMD EPYC).", "Together these used 16 vCPU-hours."]}}